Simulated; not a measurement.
{"formula": "Li3GeF7", "space_group": "Cm", "property": "effective masses", "method": {"name": "r²SCAN without spin–orbit coupling or phonons, as the bare bands' conductivity masses, averaged over each edge's carriers at 300 K", "program": "The DFT code and BoltzTraP2 26.3.1", "known_error": "We have no test on bands as narrow as its holes', whose masses depend strongly on the functional, and whose real carriers often hop as small polarons, while in our tests the electrons' masses of 12 semiconductors were 8% off HSE06's."}, "notes": ["A carrier's mass is the harmonic mean over directions.", "The distance to the next band is the least at one k-point, among the states within 0.1 eV of the edge.", "A density-of-states mass gives the effective density of states at 300 K, and can lie under the conductivity mass where a band isn't parabolic.", "Values are capped at 50 mₑ. A heavier mass is only rough, and the interpolation's noise can make it far too light.", "Coordinates of k are in the reciprocal axes of the conventional cell.", "The remaining notes are on the crystal's structure and ground state.", "The gap of a halide in r²SCAN is typically 25 to 35% too narrow, by our tests."], "structure": {"cell": {"a": 6.927, "b": 7.393, "c": 5.07, "beta": 103.28}, "sites": [["Li", "2a", 0, 0, 0], ["Li", "4b", 0.136, 0.2232, 0.6466], ["Ge", "2a", 0.5023, 0, 0.074], ["F", "2a", 0.0397, 0, 0.6592], ["F", "2a", 0.2721, 0, 0.1736], ["F", "2a", 0.7272, 0, 0.9491], ["F", "4b", 0.099, 0.3259, 0.3106], ["F", "4b", 0.4154, 0.1758, 0.8216]], "relaxed_in": "r²SCAN", "starting_structure": "a calculated one from the Alexandria database"}, "values": {"electron_mass_mₑ": 0.88, "electron_masses_by_direction_mₑ": {"along b": 0.83, "at 2° from the normal to the ab plane": 0.9, "at 2° from a": 0.93}, "electron_density_of_states_mass_mₑ": 0.87, "effective_density_of_conduction_states_at_300_K_per_cm3": 2e+19, "conduction_bottom_at": "Γ", "distance_to_the_next_conduction_band_eV": 3.61, "hole_mass_mₑ": "over 50", "hole_masses_by_direction_mₑ": {"along [101]": 29, "at 17° from [10−1]": "over 50", "along b": "over 50"}, "hole_density_of_states_mass_mₑ": 38, "effective_density_of_valence_states_at_300_K_per_cm3": 5.9e+21, "valence_top_at": "zone-boundary point k = (0, 1, 0)", "distance_to_the_next_valence_band_eV": 0.29}, "ground_state": {"method": "r²SCAN", "program": "dft", "energy_above_hull_meV_per_atom": 72, "magnetic_order": "none"}, "notes_on_the_results": {"notes": ["Holes, whose edge lies at the zone-boundary point k = (0, 1, 0): 29.0 mₑ along [101], 100 at 17° from [10−1] and 160 along b, with a harmonic mean of 59. Their density-of-states mass, with all bands and valleys, is 38.2 mₑ. At the edge's own wavevector, the next band lies 0.50 eV lower. Among the states within 0.1 eV of the edge, that vertical distance falls to about 0.29 eV."]}, "run_times": {"this_property": ["r²SCAN single point with band energies, 2 runs (11 atoms, 75 k-points): 18 s (bands at 113 k-points) and 20 s (bands at 118 k-points) on 4 vCPUs (Intel Xeon).", "r²SCAN single point with band energies, 3 runs (11 atoms, 75 k-points): from 3 s (bands at 148 k-points) to 15 s (bands at 320 k-points) on 16 vCPUs, summing to 22 s.", "BoltzTraP2, band interpolation and Boltzmann transport (11 atoms, 4 bands, 339 irreducible k-points): 5 s on 4 vCPUs (AMD EPYC).", "Together these used 8.7 vCPU-minutes."]}}